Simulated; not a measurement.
{"what": "Decomposition of CH2CCHCHCHCCH in the gas", "formula": "C7H6", "about": "The first step by which one uncharged molecule falls into two, in the gas, which competes with atomic layer deposition. Routes of several steps, chains of radicals, reactions between molecules and those on surfaces weren't searched, and any of them can be far faster. The molecule is a precursor, a co-reactant or a possible by-product of a cycle that deposits a conductor, and may never have been made. Formulas show which atoms are joined, and no multiple bonds.", "method": {"program": "The DFT code, in Gaussian basis sets, with all electrons and scalar relativity (X2C), but for the values that are marked as in plane waves.", "search": "The learned potential OrbMol-v2 searched each species' shapes, conformers and spins. It also ranked the breaking of every bond outside a ring, and the usual eliminations, in which an atom or group moves through a ring of up to six to another that then leaves. It sought the saddles of up to six with low products. DFT followed the loss of each ligand from a metal, and what the potential found likeliest of the rest. Retro-ene steps, those that break two bonds of a ring, and most within one alkyl group weren't searched.", "structures": "The lowest few forms of each low spin, and the saddles, were relaxed in PBE0-D3(BJ), which also gave the harmonic vibrations. That used x2c-TZVPPall on C and H, and the energies' basis on other atoms.", "energies": "Single points on those structures, each with a search for lower electronic states, in x2c-TZVPPall (quadruple zeta from K on) with added diffuse functions, and with no counterpoise correction. Open shells are unrestricted, and so is a singlet where that lowers it. Each species has the spin that is lowest in ωB97M-V, which is the main method, and a saddle has the molecule's. ωB97M(2) is a double hybrid, which can fail badly for a partly filled d shell.", "CCSD(T)": "On restricted Hartree–Fock orbitals, in x2c-TZVPPall, plus MP2's change on going to x2c-QZVPPall with added diffuse functions. Hf to Hg instead have cc-pwCVTZ-PP and cc-pwCVQZ-PP, with core potentials. The valence is correlated, with any shells just under it. It isn't extrapolated to a complete basis.", "plane_waves": "Four functionals that are used on metals' surfaces are shown for comparison, and enter no rate. They are PAW single points on the same structures and spins, with 10 Å or more between periodic images, and cutoffs centred on 510 or 570 eV. RPBE has no dispersion, and optB88-vdW is close kin to rev-vdW-DF2, so their agreement shows little.", "thermal_terms": "An ideal gas of rigid rotors with unscaled harmonic vibrations, in one conformer. The entropy of modes under about 100 cm⁻¹ is damped by Grimme's formula. All the methods share these terms, and the spin–orbit shift.", "charges_and_bond_orders": "Intrinsic charges come from the DFT code's own form of intrinsic atomic orbitals, and bond orders are Wiberg–Mayer indices in similar orbitals.", "rates": "A channel with a saddle has transition-state theory's rate, with no tunnelling. One without is a rough ceiling, as no path was calculated: the equilibrium constant, times the rate at which its products would rejoin at every collision of hard spheres 5 Å across. That ceiling and kT/h cap every channel. A barrier to rejoining, a change of spin or the need to line up can make the real rate lower by powers of ten. Each is then slowed to 100 Pa of N2 by Lindemann and Hinshelwood's formula, with strong collisions and harmonic states. They're forward rates alone, and an error of 10 kJ/mol changes one 8-fold at 300 °C. The shared entropies' error can be tenfold too, and isn't in the spread."}, "check_against_measurements": "On 36 measured main-group bond enthalpies (nearly all to H, halogens or alkyls, and none of them to Ga or In), ωB97M-V is off by a mean of 10 kJ/mol (3.1%), and passes the marks that were set beforehand. A check on 9 measured activation energies (of β-hydride elimination from alkyls of B, Al and Ga, and of the decay of SiH4, Si2H6 and GeH4) missed its marks, as only 5 gave a saddle in PBE0. With ωB97M-V added for such saddles, 9 of the same cases give one, and ωB97M-V is off by a mean of 10 kJ/mol (6.3%), and most on Si2H6, whose saddle lies under its products. Its changes between like molecules are 83% off, and too few are clear for a verdict. Against 5 measured rates of silanes' and aluminium alkyls' eliminations at high pressure, the rates were off by a mean factor of 18.1 in ωB97M-V, 19.8 in PBE0-D3(BJ) and 86.0 in r²SCAN-D4. As free-energy barriers, in ωB97M-V, 8 differences between them of over 0.2 eV (0.68 on average) were 29% off, and 100% had the right sign. So ωB97M-V missed our pass mark (tenfold, with differences under 50% off and 85% right in sign). No transition metal's rate was checked, nor the slowing at low pressure.", "searched": {"starts_of_the_molecule": 48, "channels_ranked_by_the_learned_potential": 14, "saddles_sought": 3, "saddles_that_it_found": 1}, "doubts": ["A molecule with a ring or a multiple bond often falls apart fastest by a shift of hydrogen, a retro-ene step or its ring's opening, which the total lacks.", "Some of these results are doubtful; see the notes after them."], "channels": [{"reaction": "CH2CCHCHCHCCH → CHCCHCHCHCCH + H", "how": "a covalent bond breaks", "products_less_the_molecule": {"enthalpy_at_298_K_kJ_per_mol": {"ωB97M-V": 343.8, "PBE0-D3(BJ)": 332.1, "r²SCAN-D4": 324.4, "ωB97M(2)": 341.7, "CCSD(T)": 342.0}, "agreement": "They agree on its sign, and span 19 kJ/mol, or 6% of ωB97M-V's.", "the_same_in_plane_waves": {"rev-vdW-DF2": 340.0, "r²SCAN+rVV10": 324.4, "optB88-vdW": 336.1, "RPBE": 318.7}, "PBE0-D3(BJ)_entropy_at_298_K_and_1_bar_J_per_mol_K": 114}, "ceiling_on_the_forward_rate_at_300_°C": {"log10_per_s_in_100_Pa_of_N2": {"ωB97M-V": -14.6, "PBE0-D3(BJ)": -13.5, "r²SCAN-D4": -12.8, "ωB97M(2)": -14.4, "CCSD(T)": -14.4}, "in_ωB97M-V": {"at_high_pressure": {"log10_per_s": -14.6, "Arrhenius_energy_kJ_per_mol": 347, "log10_of_the_prefactor_per_s": 17.0}, "log10_of_the_share_of_10_Pa_of_this_reactant_that_this_step_alone_would_split_at_equilibrium": -10.6}}}, {"reaction": "CH2CCHCHCHCCH → CH2CCCHCHCCH + H", "how": "a covalent bond breaks", "products_less_the_molecule": {"enthalpy_at_298_K_kJ_per_mol": {"ωB97M-V": 359.4, "PBE0-D3(BJ)": 338.1, "r²SCAN-D4": 326.4, "ωB97M(2)": 361.7, "CCSD(T)": 361.2}, "agreement": "They agree on its sign, and span 35 kJ/mol, or 10% of ωB97M-V's.", "the_same_in_plane_waves": {"rev-vdW-DF2": 341.9, "r²SCAN+rVV10": 326.8, "optB88-vdW": 338.3, "RPBE": 317.5}, "PBE0-D3(BJ)_entropy_at_298_K_and_1_bar_J_per_mol_K": 121}, "ceiling_on_the_forward_rate_at_300_°C": {"log10_per_s_in_100_Pa_of_N2": {"ωB97M-V": -15.7, "PBE0-D3(BJ)": -13.8, "r²SCAN-D4": -12.7, "ωB97M(2)": -15.9, "CCSD(T)": -15.9}, "in_ωB97M-V": {"at_high_pressure": {"log10_per_s": -15.7, "Arrhenius_energy_kJ_per_mol": 362, "log10_of_the_prefactor_per_s": 17.2}, "log10_of_the_share_of_10_Pa_of_this_reactant_that_this_step_alone_would_split_at_equilibrium": -11.1}}}, {"reaction": "CH2CCHCHCHCCH → CHCCHCCHCCH + H2", "how": "H moves from C to H through a ring of 6 atoms, and the bond between that H and C breaks", "products_less_the_molecule": {"enthalpy_at_298_K_kJ_per_mol": {"ωB97M-V": 207.1, "PBE0-D3(BJ)": 227.7, "r²SCAN-D4": 218.7, "ωB97M(2)": 202.6, "CCSD(T)": 199.9}, "agreement": "They agree on its sign, and span 28 kJ/mol, or 13% of ωB97M-V's.", "the_same_in_plane_waves": {"rev-vdW-DF2": 202.7, "r²SCAN+rVV10": 219.5, "optB88-vdW": 198.9, "RPBE": 192.5}, "PBE0-D3(BJ)_entropy_at_298_K_and_1_bar_J_per_mol_K": 128}, "saddle": {"notes": "It's the lowest of 40 tries with the learned potential, refined in PBE0-D3(BJ). Only the potential's own saddle, which lies close by, was followed downhill to both sides.", "over_the_molecule": {"enthalpy_at_298_K_kJ_per_mol": {"ωB97M-V": 367.8, "PBE0-D3(BJ)": 359.3, "r²SCAN-D4": 342.9, "ωB97M(2)": 365.8, "CCSD(T)": 359.0}, "agreement": "They agree on its sign, and span 25 kJ/mol, or 7% of ωB97M-V's.", "the_same_in_plane_waves": {"rev-vdW-DF2": 324.8, "r²SCAN+rVV10": 342.9, "optB88-vdW": 327.9, "RPBE": 332.7}, "PBE0-D3(BJ)_entropy_at_298_K_and_1_bar_J_per_mol_K": 0}, "in_PBE0-D3(BJ)": {"imaginary_wavenumber_cm⁻¹": 1134, "breaking": [{"bond": "C–H", "length_Å": 1.575, "PBE0_order": 0.33}, {"bond": "C–H", "length_Å": 1.6, "PBE0_order": 0.3}], "forming": [{"bond": "H–H", "length_Å": 0.918, "PBE0_order": 0.57}], "atoms_Å": "C 0.000 0.000 0.000; H -0.590 -0.128 -0.875; C 0.668 0.133 0.991; C 1.451 0.329 2.152; H 1.776 1.346 2.365; C 1.787 -0.624 3.002; H 0.762 -1.814 2.878; C 2.527 -1.094 4.044; H 3.581 -1.321 3.915; C 1.760 -1.674 5.027; C 0.691 -2.296 5.134; H 0.445 -2.348 3.554; H -0.180 -2.600 5.677"}}, "forward_rate_at_300_°C": {"log10_per_s_in_100_Pa_of_N2": {"ωB97M-V": -20.3, "PBE0-D3(BJ)": -19.6, "r²SCAN-D4": -18.1, "ωB97M(2)": -20.2, "CCSD(T)": -19.5}, "in_ωB97M-V": {"at_high_pressure": {"log10_per_s": -20.3, "Arrhenius_energy_kJ_per_mol": 374, "log10_of_the_prefactor_per_s": 13.8}, "log10_of_the_share_of_10_Pa_of_this_reactant_that_this_step_alone_would_split_at_equilibrium": -4.0}}}, {"reaction": "CH2CCHCHCHCCH → CH2CCHCCCCH + H2", "how": "an elimination", "products_less_the_molecule": {"enthalpy_at_298_K_kJ_per_mol": {"ωB97M-V": 185.1, "PBE0-D3(BJ)": 193.1, "r²SCAN-D4": 177.4, "ωB97M(2)": 179.0, "CCSD(T)": 177.5}, "agreement": "They agree on its sign, and span 16 kJ/mol, or 8% of ωB97M-V's.", "the_same_in_plane_waves": {"rev-vdW-DF2": 163.3, "r²SCAN+rVV10": 178.7, "optB88-vdW": 159.8, "RPBE": 151.5}, "PBE0-D3(BJ)_entropy_at_298_K_and_1_bar_J_per_mol_K": 127}, "saddle": "In 48 tries the learned potential found no saddle that joins these, which doesn't show that there is none. It has no rate."}], "these_channels_together": {"conditions": "10 Pa of the vapour in 100 Pa of N2. In ωB97M-V at 300 °C the fastest is CH2CCHCHCHCCH → CHCCHCHCHCCH + H, which has only a ceiling. It's for single molecules, with no oligomer counted.", "fastest_of_them_at_300_°C": {"ωB97M-V": "CH2CCHCHCHCCH → CHCCHCHCHCCH + H", "PBE0-D3(BJ)": "CH2CCHCHCHCCH → CHCCHCHCHCCH + H", "r²SCAN-D4": "CH2CCHCHCHCCH → CH2CCCHCHCCH + H", "ωB97M(2)": "CH2CCHCHCHCCH → CHCCHCHCHCCH + H", "CCSD(T)": "CH2CCHCHCHCCH → CHCCHCHCHCCH + H"}, "log10_of_the_ceiling_on_the_forward_rate_per_s": {"100 °C": {"ωB97M-V": -31.5, "PBE0-D3(BJ)": -29.7, "r²SCAN-D4": -28.4, "ωB97M(2)": -31.2, "CCSD(T)": -31.2}, "200 °C": {"ωB97M-V": -21.3, "PBE0-D3(BJ)": -19.8, "r²SCAN-D4": -18.8, "ωB97M(2)": -21.0, "CCSD(T)": -21.1}, "300 °C": {"ωB97M-V": -14.6, "PBE0-D3(BJ)": -13.3, "r²SCAN-D4": -12.5, "ωB97M(2)": -14.4, "CCSD(T)": -14.4}, "400 °C": {"ωB97M-V": -9.8, "PBE0-D3(BJ)": -8.8, "r²SCAN-D4": -8.0, "ωB97M(2)": -9.7, "CCSD(T)": -9.7}}, "spread_across_methods_in_powers_of_ten": {"100 °C": 3.0, "200 °C": 2.5, "300 °C": 2.1, "400 °C": 1.8}, "°C_at_which_the_ceiling_on_the_forward_rate_reaches_0.01_per_s": {"ωB97M-V": 670, "PBE0-D3(BJ)": 635, "r²SCAN-D4": 605, "ωB97M(2)": 670, "CCSD(T)": 670}, "°C_at_which_CH2CCHCHCHCCH → CHCCHCHCHCCH + H_alone_would_split_1%_of_10_Pa_of_its_reactant_at_equilibrium": {"ωB97M-V": "over 800", "PBE0-D3(BJ)": "over 800", "r²SCAN-D4": "over 800", "ωB97M(2)": "over 800", "CCSD(T)": "over 800"}}, "species": [{"species": "CH2CCHCHCHCCH", "spin_in_ωB97M-V": "singlet", "in_PBE0-D3(BJ)": {"bond_lengths_Å": {"C–H": [1.06, 1.08, 1.09], "C–C": [1.2, 1.3, 1.31, 1.34, 1.41, 1.44]}, "dipole_moment_D": 0.93, "highest_filled_level_eV": -6.49, "orbital_gap_eV": 5.05, "zero_point_energy_kJ_per_mol": 260.7, "entropy_at_298_K_J_per_mol_K": 349, "atoms_Å": "C 0.000 0.000 0.000; H 0.968 0.275 -0.344; C -1.096 -0.312 0.390; C -2.391 -0.660 0.832; H -3.217 -0.110 0.395; C -2.651 -1.614 1.744; H -3.683 -1.805 2.015; C -1.641 -2.413 2.397; H -0.603 -2.228 2.131; C -1.915 -3.338 3.283; C -2.188 -4.254 4.160; H -2.366 -5.282 3.863; H -2.245 -4.021 5.218"}}, {"species": "CHCCHCHCHCCH", "spin_in_ωB97M-V": "doublet", "in_PBE0-D3(BJ)": {"bond_lengths_Å": {"C–H": [1.06, 1.08, 1.09], "C–C": [1.21, 1.38, 1.39]}, "atoms_Å": "C 0.000 0.000 0.000; H -0.357 -1.002 -0.006; C 0.404 1.140 0.012; C 0.878 2.450 0.007; H 1.437 2.775 -0.866; C 0.674 3.342 1.045; H 0.115 3.007 1.912; C 1.150 4.642 1.029; H 1.711 4.987 0.166; C 0.950 5.548 2.068; C 0.786 6.348 2.961; H 0.640 7.047 3.748"}}, {"species": "H", "spin_in_ωB97M-V": "doublet"}, {"species": "CH2CCCHCHCCH", "spin_in_ωB97M-V": "doublet", "in_PBE0-D3(BJ)": {"bond_lengths_Å": {"C–H": [1.06, 1.08, 1.09], "C–C": [1.21, 1.24, 1.34, 1.37, 1.4]}, "atoms_Å": "C 0.000 0.000 0.000; H -0.806 -0.623 -0.304; C 0.913 0.709 0.350; C 1.983 1.523 0.732; H 2.816 1.617 0.044; C 2.023 2.202 1.926; H 1.183 2.099 2.607; C 3.065 3.004 2.314; C 3.997 3.734 2.684; C 5.004 4.520 3.077; H 5.875 4.667 2.450; H 4.974 5.027 4.034"}}, {"species": "CHCCHCCHCCH", "spin_in_ωB97M-V": "singlet", "in_PBE0-D3(BJ)": {"bond_lengths_Å": {"C–H": [1.06, 1.09], "C–C": [1.2, 1.31, 1.42]}, "atoms_Å": "C 0.000 0.000 0.000; H -0.207 -0.897 0.533; C 0.237 1.018 -0.592; C 0.517 2.197 -1.329; H 0.596 2.104 -2.411; C 0.693 3.372 -0.786; C 0.856 4.557 -0.261; H -0.015 5.197 -0.131; C 2.110 5.068 0.161; C 3.156 5.533 0.529; H 4.085 5.935 0.852"}}, {"species": "H2", "spin_in_ωB97M-V": "singlet", "in_PBE0-D3(BJ)": {"bond_lengths_Å": {"H–H": [0.74]}, "atoms_Å": "H 0.000 0.000 0.000; H -0.017 0.678 -0.309"}}, {"species": "CH2CCHCCCCH", "spin_in_ωB97M-V": "singlet", "in_PBE0-D3(BJ)": {"bond_lengths_Å": {"C–H": [1.06, 1.08, 1.09], "C–C": [1.21, 1.29, 1.31, 1.36, 1.41]}, "atoms_Å": "C 0.000 0.000 0.000; H -0.011 0.979 0.415; C 0.013 -1.110 -0.471; C 0.029 -2.361 -1.002; C 0.048 -3.478 -1.470; C 0.041 -4.766 -2.045; H -0.581 -4.921 -2.924; C 0.739 -5.773 -1.578; C 1.423 -6.775 -1.128; H 1.009 -7.448 -0.384; H 2.432 -6.968 -1.477"}}], "relaxed_again_in_plane_waves": {"method": "From the same search, relaxed in rev-vdW-DF2 with the spin held, and with vibrations by finite differences. Its entropy is harmonic, at 1 bar, with softer modes raised to 50 cm⁻¹.", "species": [{"species": "CH2CCHCHCHCCH", "in_rev-vdW-DF2": {"spin": "singlet", "entropy_at_298_K_J_per_mol_K": 357, "wavenumbers_cm⁻¹_(imaginary_as_negative)": "89 96 178 248 338 341 444 521 567 620 623 680 754 831 882 918 947 967 1052 1123 1212 1279 1381 1427 1579 1965 2118 3022 3035 3062 3088 3089 3385"}}]}, "notes_on_the_results": {"doubts": ["The total lacks CH2CCHCHCHCCH → CH2CCHCCCCH + H2, which has no rate but may be faster."]}, "run_times": ["search over shapes, conformers and spins, with the learned potential OrbMol-v2, 6 runs (2 to 13 atoms): 13 to 61 s each on 4 vCPUs (AMD EPYC, Intel Xeon).", "rev-vdW-DF2 relaxations and vibrations in plane waves, in the DFT code (13 atoms): 3,142 s on 8 vCPUs (Intel Xeon).", "single points in four functionals in plane waves, in the DFT code, 5 runs (1 to 13 atoms): 44 to 444 s each on 8 vCPUs (AMD EPYC, Intel Xeon).", "PBE0-D3(BJ) relaxations and vibrations, in the DFT code, 7 runs (1 to 13 atoms): 3 to 213 s each on 4 vCPUs (AMD EPYC, Intel Xeon).", "single points in four functionals, with PBE0's charges and bond orders, in the DFT code, 8 runs (1 to 13 atoms): 4 to 198 s each on 4 vCPUs (AMD EPYC, Intel Xeon).", "survey of the ways to fall apart, with the learned potential OrbMol-v2 (13 atoms): 37 s on 4 vCPUs (AMD EPYC).", "CCSD(T) in a triple-zeta basis, and MP2 in a quadruple-zeta one, in the DFT code, 6 runs (11 to 13 atoms): 38 to 266 s each on 16 vCPUs (AMD EPYC, Intel Xeon).", "single points in four functionals in plane waves, in the DFT code, in which at least one calculation stopped for want of memory, 4 runs (11 to 12 atoms): 152 to 208 s each on 8 vCPUs (Intel Xeon).", "single points in four functionals in plane waves, in the DFT code, 4 runs (11 to 12 atoms): 124 to 605 s each on 16 vCPUs (AMD EPYC, Intel Xeon).", "CCSD(T) in a triple-zeta basis, and MP2 in a quadruple-zeta one, in the DFT code, 2 runs (1 to 2 atoms): 2 to 3 s each on 4 vCPUs (AMD EPYC).", "search for a saddle point, with the learned potential OrbMol-v2, 3 runs (13 atoms): 122 to 213 s each on 4 vCPUs (AMD EPYC).", "PBE0-D3(BJ) saddle search and vibrations, in the DFT code (13 atoms): 64 s on 4 vCPUs (Intel Xeon)."]}